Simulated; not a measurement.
{"formula": "Fe5Zn", "space_group": "Cmmm", "property": "magnetic ground state among collinear orders", "method": {"name": "r²SCAN", "program": "dft", "known_error": "On metals of V to Ni other than oxides and halides in our tests, it told rightly whether a magnet has a net moment or is an antiferromagnet in 82 of 96, made strong magnets' net moments 14% too large on average, and gave moments to 13 of 22 that have no magnetic order. Its competing phases and elements may have used any of our builds. Put on one zero, their energies agreed within 0.13 meV per atom in nine of ten, but about one magnetic run in fifty ended in another state."}, "notes": ["The moments are spins alone, and a site's is that within a sphere whose radius is about 0.4 of its atom's shortest bond.", "A label such as Fe1 counts that element's sites, in the structure's order.", "Moments that are too large can reverse the polarisation's sign, as they do in iron.", "r²SCAN puts the magnetic metals Cr, Fe and Co too low in energy beside many of their compounds, so one that has been made can seem unstable, most of all where that element is among its competing phases.", "In our tests r²SCAN made most magnetic metals' net moments too large, a few by over half. A weak moment can be several times too large, and even a large one may not be real."], "caution": "Some of these results are doubtful; see the notes after them.", "structure": {"cell": {"a": 3.01, "b": 11.913, "c": 4.014}, "sites": [["Fe", "2a", 0, 0, 0], ["Fe", "4i", 0, 0.3341, 0], ["Fe", "4j", 0, 0.1694, 0.5], ["Zn", "2c", 0.5, 0, 0.5]], "relaxed_in": "r²SCAN", "starting_structure": "a calculated one from the Alexandria database"}, "values": {"magnetic_order": "ferromagnetic", "kind_of_order_is_decided_in_this_method": true, "net_moment_μB_per_formula_unit": 13.07, "magnetisation_T": 2.12, "site_moments_μB": {"Fe1": 2.76, "Fe2": 2.77, "Fe3": 2.79, "Zn": -0.1}, "spin_polarisation_at_fermi_level_percent": -34, "list_of_orders": [{"order": "parallel spins", "energy_meV_per_magnetic_atom": 0}, {"order": "spins opposed in none of the Fe3–Fe3 pairs at 2.44 Å, half of the Fe1–Fe2 pairs at 2.49 Å, none of the Fe2–Fe2 pairs at 2.50 Å and none of the Fe2–Fe3 pairs at 2.51 Å", "energy_meV_per_magnetic_atom": 99}, {"order": "spins opposed in all of the Fe3–Fe3 pairs at 2.44 Å, none of the Fe1–Fe2 pairs at 2.49 Å, all of the Fe2–Fe2 pairs at 2.50 Å and none of the Fe2–Fe3 pairs at 2.51 Å", "energy_meV_per_magnetic_atom": 149}]}, "ground_state": {"method": "r²SCAN", "program": "dft", "energy_above_hull_meV_per_atom": 22}, "notes_on_the_results": {"notes": ["By their coarse meshes of k-points, the list's energies can be several meV off.", "The polarisation is averaged over about 0.1 eV, and is negative since it favours the minority spin.", "This is the lowest state found from 28 collinear starts. The list's distances and energies, per Fe, are from rougher runs with fewer k-points, on the structure relaxed from parallel spins. With the two compared states relaxed and with the full k-points, the best other state lies 92 meV per Fe higher. The list leaves out further states, from +158 up."]}}